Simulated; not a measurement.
{"formula": "Ag2PdF6", "space_group": "P4_2/mnm", "property": "refractive index and optical absorption", "method": {"name": "r²SCAN by independent particles, moved to HSE06's gap, without excitons, local fields, phonons or spin–orbit coupling", "program": "our DFT code", "known_error": "In our tests on 54 crystals with direct gaps over 1.2 eV, it missed the refractive index measured below the gap by 3% on average, while Abbe numbers were about a quarter too high, and absorption near the edge was often only half the measured."}, "notes": ["The onsets share the error of HSE06's gap. We have no test on such crystals, and in our tests on nine compounds of Pd, Pt or Ir without moments, none an oxide, fluoride or chloride, HSE06 missed the measured gap by 0.3 eV on average, either way.", "The remaining notes are on the crystal's structure and ground state.", "r²SCAN puts Cu's and Ag's filled d levels too high, so such a compound's gap is typically 1 to 2 eV too narrow, and can close."], "caution": "Some of these results are doubtful; see the notes after them.", "structure": {"cell": {"a": 5.101, "c": 10.359}, "sites": [["Ag", "4e", 0, 0, 0.3374], ["Pd", "2a", 0, 0, 0], ["F", "4f", 0.2701, 0.2701, 0], ["F", "8j", 0.3173, 0.3173, 0.3606]], "relaxed_in": "r²SCAN", "starting_structure": "a calculated one from the Open Quantum Materials Database"}, "values": {"refractive_index_at_long_wavelengths": 2.41, "electronic_permittivity": 5.81, "refractive_index_at_589_nm": 3.76, "refractive_index_at_589_nm_by_polarisation": {"across c": 4.05, "along c": 3.09}, "birefringence_at_long_wavelengths": 0.237, "birefringence_at_589_nm": 0.955, "abbe_number": null, "onset_of_direct_absorption_at_1_per_μm_eV": 2.16, "onset_above_band_gap_eV": 0.2, "onset_of_direct_absorption_at_10_per_μm_eV": 2.26, "direct_absorption_at_589_nm_per_μm": 0.6, "efficiency_of_an_ideal_solar_cell_0.5_μm_thick_by_direct_absorption_percent": 18.2}, "ground_state": {"method": "r²SCAN", "program": "our DFT code", "energy_above_hull_meV_per_atom": 0, "magnetic_order": "none"}, "notes_on_the_results": {"notes": ["Every transition is moved up by 0.94 eV, which makes the least direct gap 2.08 eV, as in HSE06. The band gap in HSE06 is 1.96 eV, and without phonons nothing is absorbed between the two.", "The transition across r²SCAN's least direct gap, at A, is forbidden or nearly so: its Kane energy 2|p|²/m is under 0.01 eV. The first transition at that point whose mean Kane energy is 1 eV or more lies 0.28 eV higher.", "Some polarisation reaches 1 per μm at 2.08 eV, and at 2.18 eV all of them do, a spread of 0.10 eV. By axis, it is first reached at 2.18 eV across c and 2.08 eV along c.", "Up to 9 eV, the mean ε₂, smoothed, has peaks of 21 at 2.4 eV and 4.2 at 7.3 eV.", "Light of 589 nm lies above the direct gap, so the index there is the real part of a complex one, which we haven't tested and which can change fast with the wavelength. The mean index rises by 0.0331 from 656 to 486 nm, for an Abbe number of 83.9, which doesn't count, since the crystal absorbs at or near those wavelengths.", "Sunlight (AM1.5G) offers 15.5 mA/cm² above the band gap of 1.96 eV, of which a film 500 nm thick on a mirror, with no reflection at its front, absorbs 11.9 by direct transitions. With only the radiative loss of a perfect absorber with that gap, a film's efficiency would be 18.2%.", "The remaining notes are on the crystal's structure and ground state.", "An estimate puts this formula's other structure higher. It rests on a stored DFT result in ABINIT's r²SCAN, shifted by a fit to the scale of our DFT code's r²SCAN. Only the shift depends on a structure that a learned potential relaxed."]}, "run_times": {"this_property": ["Our DFT code, HSE06 single point with band energies (18 atoms, 64 k-points, bands at 2 k-points): 41 s on 16 vCPUs (AMD EPYC).", "Our DFT code, r²SCAN single point with independent-particle optics, 2 runs (18 atoms, 64 k-points): 18 s (1 k-point for the optics, 34 empty bands) and 9.4 min (67 empty bands) on 4 vCPUs (AMD EPYC).", "Together these used 50 vCPU-minutes."]}}